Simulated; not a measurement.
{"formula": "NiFeN", "space_group": "P4/mmm", "property": "Bader charges", "method": {"name": "r²SCAN, with Bader's analysis of the density", "program": "our DFT code", "known_error": "In our tests on over 100 crystals, our DFT code's and VASP's mean charges of an element differed by 0.01 e in the median, and by about 0.3 e at most, in perchlorates, where our DFT code's match a calculation with all the electrons."}, "notes": ["A Bader charge is not an oxidation state: in a salt it's usually smaller, and in an alloy it also counts how the atoms share the space.", "Our own script averages the atoms' charges, and gives any maximum of the density on a bond between two like atoms of a non-metal or metalloid to those atoms.", "Electrons between the atoms, as in an electride, count as an atom's unless the density has a maximum there.", "The remaining notes are on the crystal's structure and ground state.", "r²SCAN can give a metal moments that are too large, or that the real one lacks, and can choose the wrong order."], "caution": "The crystal's structure or ground state is in some doubt; see the notes after the results.", "structure": {"cell": {"a": 2.805, "c": 3.712}, "sites": [["Ni", "1a", 0, 0, 0], ["Fe", "1d", 0.5, 0.5, 0.5], ["N", "1b", 0, 0, 0.5]], "relaxed_in": "r²SCAN", "starting_structure": "a calculated one from the Materials Project"}, "values": {"mean_charges_e": {"Ni": 0.29, "Fe": 1.12, "N": -1.41}, "mean_basin_volumes_Å3": {"Ni": 11.5, "Fe": 9.0, "N": 8.7}}, "ground_state": {"method": "r²SCAN", "program": "our DFT code", "energy_above_hull_meV_per_atom": 97, "magnetic_order": "ferromagnetic", "kind_of_order_is_decided_in_this_method": false}, "notes_on_the_results": {"notes": ["The remaining notes are on the crystal's structure and ground state.", "The magnetic order is undecided, since the lowest states are too close to rank with confidence."]}, "run_times": {"this_property": ["Our DFT code, r²SCAN single point with Bader charges (3 atoms, 6,912 k-points, spin-polarised): 45 s on 4 vCPUs (Intel Xeon)."]}}